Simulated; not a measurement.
{"formula": "Zr5Fe2Bi", "space_group": "I4/mcm", "property": "magnetic ground state among collinear orders", "method": {"name": "r²SCAN", "program": "dft", "known_error": "On metals of V to Ni other than oxides and halides in our tests, it told rightly whether a magnet has a net moment or is an antiferromagnet in 82 of 96, made strong magnets' net moments 14% too large on average, and gave moments to 13 of 22 that have no magnetic order. Its competing phases and elements may have used any of our builds. Put on one zero, their energies agreed within 0.13 meV per atom in nine of ten, but about one magnetic run in fifty ended in another state."}, "notes": ["The moments are spins alone, and a site's is that within a sphere whose radius is about 0.4 of its atom's shortest bond.", "A label such as Zr2 counts that element's sites, in the structure's order.", "The values with spin–orbit coupling rest on a further run, with no atom moved and the spins started along c. All the others leave it out.", "r²SCAN puts the magnetic metals Cr, Fe and Co too low in energy beside many of their compounds, so one that has been made can seem unstable, most of all where that element is among its competing phases.", "Plain r²SCAN's moments in the antiferromagnetic metals that we tested were about right where the measured ones are large, but 1 to 2 μB too high where those are about 2 μB or less. Plain r²SCAN also gives moments, small or large, to many metals that have no magnetic order."], "caution": "Some of these results are doubtful; see the notes after them.", "structure": {"cell": {"a": 7.108, "c": 13.202}, "sites": [["Zr", "4c", 0, 0, 0], ["Zr", "16l", 0.1543, 0.6543, 0.1353], ["Fe", "8h", 0.3609, 0.8609, 0], ["Bi", "4a", 0, 0, 0.25]], "relaxed_in": "r²SCAN", "starting_structure": "a calculated one from the Alexandria database"}, "values": {"magnetic_order": "antiferromagnetic", "kind_of_order_is_decided_in_this_method": true, "net_moment_μB_per_formula_unit": 0.0, "site_moments_μB": {"Zr2": [0.1, -0.1], "Fe": [2.29, -2.29]}, "with_spin_orbit": {"sizes_of_spin_moments_μB": {"Fe": 2.28}}, "without_it_on_the_same_k_points": {"sizes_of_spin_moments_μB": {"Fe": 2.29}}, "list_of_orders": [{"order": "spins opposed in none of the Fe–Fe pairs at 2.85 Å, none at 3.82 Å, half at 7.03 Å, all at 7.07 Å and none at 7.09 Å", "energy_meV_per_magnetic_atom": -10.9}, {"order": "the ground state's order (spins opposed in all of the Fe–Fe pairs at 2.85 Å, half at 3.82 Å, 1/4 at 7.03 Å, none at 7.07 Å and all at 7.09 Å)", "energy_meV_per_magnetic_atom": -3.7}, {"order": "parallel spins", "energy_meV_per_magnetic_atom": 0}, {"order": "spins opposed in all of the Fe–Fe pairs at 2.85 Å, half at 3.82 Å, 1/4 at 7.03 Å, all at 7.07 Å and all at 7.09 Å", "energy_meV_per_magnetic_atom": 6.1}]}, "ground_state": {"method": "r²SCAN", "program": "dft", "energy_above_hull_meV_per_atom": 115}, "notes_on_the_results": {"notes": ["By their coarse meshes of k-points, the list's energies can be several meV off.", "Spins are opposed in all of the Fe–Fe pairs at 2.80 Å and in half at 3.89 Å. The spins form (100) layers 1.6 to 2.0 Å apart, two up and two down.", "This is the lowest state found from 17 collinear starts. The list's distances and energies, per Fe, are from rougher runs with fewer k-points, on the structure relaxed from parallel spins. With the two compared states relaxed and with the full k-points, this state lies 21 meV per Fe below parallel spins. The order that is lowest in the list ends 12.0 meV per Fe above this one. The list leaves out further states, from +25 up.", "In its magnetic order, a distortion shifts atoms by up to 0.03 Å, which is averaged out in the structure that is given."]}}